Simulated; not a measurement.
{"formula": "Y3In", "space_group": "P6_3/mmc", "property": "magnetic moments under pressure", "method": {"name": "r²SCAN, from cells of slightly less and more volume with the shape and atoms relaxed, at 0 K", "program": "dft", "known_error": "In our tests of r²SCAN on three strongly magnetic metals, the net moment's fall with pressure was within 12% of the measured one in two of them, but three times too small in YFe₂, and in 29 crystals whose d ln m/d ln V was 1 or more, another meta-GGA found no magnetic order in half, and typically differed by a factor of two in the rest."}, "notes": ["The remaining notes are on the crystal's structure and ground state.", "r²SCAN can give a metal moments that are too large, or that the real one lacks, and can choose the wrong order."], "caution": "The crystal's structure or ground state is in some doubt; see the notes after the results.", "values": {"log_moment_slope_with_log_volume": 0.78, "hydrostatic_bulk_modulus_GPa": 50.1}, "structure": {"cell": {"a": 6.908, "c": 5.647}, "sites": [["Y", "6h", 0.8287, 0.6574, 0.25], ["In", "2c", "1/3", "2/3", 0.25]], "relaxed_in": "r²SCAN", "starting_structure": "a calculated one from the Materials Project"}, "ground_state": {"method": "r²SCAN", "program": "dft", "energy_above_hull_meV_per_atom": 20, "magnetic_order": "ferromagnetic"}, "notes_on_the_results": {"notes": ["With 2% less and more volume (steps of 0.02 in ln V), and the shape and atoms relaxed, in the same magnetic order, the pressure changes by +1.03 and −0.97 GPa, which is a bulk modulus of 50.1 GPa. Each 1% of volume changes a by 0.34% and c by 0.31%.", "The integral of the spin density's size, which is 0.53 μB per atom, changes by −1.82% when squeezed and by +1.31% when stretched, so d ln m/d ln V is 0.78. The net moment changes by −0.026 and +0.017 μB per formula unit.", "The remaining notes are on the crystal's structure and ground state.", "Learned potentials relaxed some other structures of this formula and put them higher, and DFT didn't calculate them, so one may still be lower."]}, "run_times": {"this_property": ["r²SCAN relaxation in a fixed cell, 7 runs (8 atoms, 441 k-points, spin-polarised): from 12 s (1 step) to 17 s (2 steps) on 16 vCPUs (AMD EPYC), summing to 1.8 min."]}}